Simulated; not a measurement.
{"formula": "Ba4O3", "space_group": "P-43m", "property": "point defect", "of": {"defect": "interstitial H"}, "method": {"name": "r²SCAN+rVV10 supercell at one k-point, searched from several starting structures in PBEsol, relaxed in VASP, given its energies by single points in our DFT code, corrected for its size, and set against HSE06's band edges", "program": "VASP 6.6.1 for the supercells' structures, with our DFT code for their energies, our DFT code for the band edges and the permittivity, and pydefect 0.10.1 for the correction", "known_error": "This sort of defect wasn't checked systematically, but donors' levels deeper than 0.1 eV were 0.4 eV from measured ones on average, and anion vacancies' 0.6 eV; formation energies were 0.5 eV off for Schottky and Frenkel pairs, nearly all in halides, and a like calculation of neutral oxygen vacancies was 0.8 eV off. All those tests but the oxygen vacancies' had VASP's energies for the supercells, and not our DFT code's. The cells weren't relaxed again in our DFT code, which would usually change the energies only slightly. A capture's relaxation and emission peak are more sensitive to that."}, "caution": "Some of these results are doubtful; see the notes after them.", "structure": {"cell": {"a": 6.029}, "sites": [["Ba", "4e", 0.2673, 0.2673, 0.2673], ["O", "3c", 0, 0.5, 0.5]], "relaxed_in": "r²SCAN+rVV10", "starting_structure": "a calculated one from the Alexandria database"}, "values": {"host_band_gap_eV": 0.45, "stable_charges": [1, 0, -1], "transition_levels": [{"charges": "+1/0", "above_valence_band_eV": 0.27, "below_conduction_band_eV": 0.18}, {"charges": "0/-1", "above_valence_band_eV": 0.27, "below_conduction_band_eV": 0.18}], "formation_energy_with_fermi_level_at_valence_band_top_eV": {"+1": 0.2, "0": 0.47, "-1": 0.74}, "formation_energy_with_fermi_level_in_mid_gap_eV": 0.42, "growth_for_these_energies": {"favours_the_defect": "most", "chemical_potentials_from_elements_at_0_K_eV": {"H": -0.99}, "in_equilibrium_with": ["the phases into which the crystal would decompose, in its place", "elemental Ba", "solid BaH₂ from the Materials Project"]}, "unpaired_electrons": {"+1": 0, "0": 1, "-1": 0}, "capture_of_a_carrier": {"charge_before": 0, "captures": "hole", "zero_phonon_line_eV": 0.27, "relaxation_energy_eV": 0.1, "mean_phonon_energy_meV": 40, "huang_rhys_factor": 2.5, "classical_barrier_to_nonradiative_capture_eV": 0.07, "emission_peak_if_radiative_eV": null, "emission_width_at_300_K_eV": null}}, "ground_state": {"method": "r²SCAN+rVV10", "program": "our DFT code", "energy_above_hull_meV_per_atom": 123, "magnetic_order": "none"}, "notes_on_the_results": {"notes": ["Charges from +1 to −1 were calculated, in a supercell of 56 atoms whose images lie 12.1 Å apart. There, at one mean-value k-point, away from Γ, VASP relaxed twelve defect structures with PBEsol, and then, with r²SCAN+rVV10, the best at each charge that the defect held. A relaxation stops, often at its first step in the second functional, once it is predicted to gain under 4 meV more in the first or 8 meV in the second, and that gain is counted. One that runs out of steps may have up to 50 meV left. The size correction (after Kumagai and Oba) uses a static permittivity of 18.0, from our DFT code's perturbation theory with r²SCAN. That functional gives this crystal a direct gap of only 0.55 eV, so the permittivity is a rough one, from a coarse k-mesh that avoids the points of high symmetry.", "Aligned by the mean electrostatic potential, HSE06's valence-band top lies 0.08 eV below r²SCAN+rVV10's, and its conduction-band bottom 0.03 eV above r²SCAN+rVV10's, whose gap is 0.35 eV with the supercell's settings. Unless it is said below, a deep level stays put while those edges move, so its depth changes by that edge's shift.", "The formation energies and levels are from single points in our DFT code with r²SCAN+rVV10, at the same k-point, on the structures that VASP relaxed: the perfect cell's and the defect's at charges of +1, 0 and −1. The elements' energies are our DFT code's too, as the chemical potentials are. The structures, the spins, the orbitals that decide which states count and the relaxation that follows a capture are VASP's. So are r²SCAN's own gap and band edges above.", "At a charge of +1, it has 4 Ba at 2.66 to 2.71 Å. At a charge of 0, with one unpaired electron and 43% of the atoms' spin on four Ba, it has 4 Ba at 2.66 to 2.77 Å. At a charge of −1, it has 4 Ba at 2.60 Å and 4 O at 3.13 Å.", "These energies put the crystal 123 meV per atom above its competing phases of other formulas, so it is taken as level with them, which narrows the chemical potentials' range or fixes them. From H₂ gas at 1000 K and 1 bar, whatever else that would form, H⁺ costs −0.09 eV with the Fermi level at the valence-band top.", "At a charge of 0 the defect can capture a hole from the valence-band top, which frees 0.27 eV. The atoms then move, and give 0.10 eV to phonons, so the emission peaks at 0.17 eV. By the forces that set off that motion, the phonons' mean energy is 40 meV, and so the Huang–Rhys factor is 2.5. That makes the band 0.15 eV wide at half its height in the cold, and 0.18 eV at 300 K. The two states' parabolas cross 0.07 eV up, which is the classical barrier to capture without light. Any error in HSE06's gap passes into these energies. Stiff modes rule the phonons' mean energy, so the Huang–Rhys factor is a lower bound. By these energies so much of what the capture frees goes to phonons that it would hardly give light, so its peak and width are only for information. In our tests in GaN, this method's emission peaks were 0.15 to 0.9 eV too low.", "H₂ and O₂ are taken as no richer than at 1000 K and 1 bar, and all else is at 0 K. Steam and hydrogen's other gaseous compounds are counted only as solids at 0 K, so in a crystal that hydrogen reduces easily the true formation energy is higher. No growth is in equilibrium with so unstable a crystal. Its own atoms' chemical potentials are on average 0.12 eV higher than those that are used, and one element's may be many times that, which would shift the formation energies, but not the levels.", "The charge 0 is stable by only 0.01 eV, which is within this method's error, so it may not be stable at all. Only the nearest neighbours are listed, so longer bonds may be left out.", "The remaining notes are on the crystal's structure and ground state.", "Another structure of this formula, one from Alexandria in space group R-3m, lies 79 meV per atom below the crystal.", "In r²SCAN+rVV10, a gap as narrow as this crystal's is often half the real one, or less."]}, "run_times": {"this_property": ["Our DFT code, r²SCAN single point, 2 runs (7 atoms): 7 s (54 k-points) and 9 s (256 k-points) on 4 vCPUs (AMD EPYC).", "Our DFT code, r²SCAN single point with band energies, 3 runs (7 atoms, 5×5×5 k-mesh): from 8 s (bands at 10 k-points) to 16 s (bands at 28 k-points) on 4 vCPUs (AMD EPYC), summing to 38 s.", "Our DFT code, HSE06 single point with band energies (7 atoms, 5×5×5 k-mesh, bands at 3 k-points): 62 s on 16 vCPUs (Intel Xeon).", "Our DFT code, r²SCAN single point with band energies (7 atoms, 5×5×5 k-mesh, bands at 4 k-points): 5 s on 4 vCPUs (Intel Xeon).", "Our DFT code, r²SCAN DFPT permittivity and Born charges with their ground state (7 atoms, 54 k-points): 60 s on 4 vCPUs (Intel Xeon).", "Our DFT code, r²SCAN DFPT Γ-point phonons with their ground state (7 atoms, 54 k-points): 5.2 min on 4 vCPUs (Intel Xeon).", "pydefect, finite-size charge corrections, 14 runs: 2 to 3 s each on 4 vCPUs, summing to 37 s.", "Our DFT code, r²SCAN+rVV10 single point, 4 runs (1 k-point): from 31 s (57 atoms, charged cell) to 2.5 min (57 atoms, spin-polarised) on 4 vCPUs (Intel Xeon), summing to 4.9 min.", "Our DFT code, r²SCAN+rVV10 single point with band energies (7 atoms, 5×5×5 k-mesh, bands at 4 k-points): 7 s on 4 vCPUs (Intel Xeon).", "Its runs, timed or not, include those on the perfect crystal, and any on an element, but not those behind its hull of competing phases."]}}